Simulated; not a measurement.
{"formula": "Ni5Ge", "space_group": "Cmmm", "property": "magnetic moments under pressure", "method": {"name": "r²SCAN, from cells of slightly less and more volume with the shape and atoms relaxed, at 0 K", "program": "dft", "known_error": "In our tests of r²SCAN on three strongly magnetic metals, the net moment's fall with pressure was within 12% of the measured one in two of them, but three times too small in YFe₂, and in 29 crystals whose d ln m/d ln V was 1 or more, another meta-GGA found no magnetic order in half, and typically differed by a factor of two in the rest."}, "notes": ["The remaining notes are on the crystal's structure and ground state.", "r²SCAN can give a metal moments that are too large, or that the real one lacks, and can choose the wrong order."], "values": {"log_moment_slope_with_log_volume": 1.75, "hydrostatic_bulk_modulus_GPa": 211}, "structure": {"cell": {"a": 3.554, "b": 10.431, "c": 3.522}, "sites": [["Ni", "2a", 0, 0, 0], ["Ni", "4i", 0, 0.3315, 0], ["Ni", "4j", 0, 0.1662, 0.5], ["Ge", "2c", 0.5, 0, 0.5]], "relaxed_in": "r²SCAN", "starting_structure": "a calculated one from the Alexandria database"}, "ground_state": {"method": "r²SCAN", "program": "dft", "energy_above_hull_meV_per_atom": 35, "magnetic_order": "ferromagnetic"}, "notes_on_the_results": {"notes": ["With 2% less and more volume (steps of 0.02 in ln V), and the shape and atoms relaxed, in the same magnetic order, the pressure changes by +4.42 and −4.01 GPa, which is a bulk modulus of 211 GPa. Each 1% of volume changes a by 0.33%, b by 0.34% and c by 0.33%.", "The integral of the spin density's size, which is 0.45 μB per atom, changes by −3.65% when squeezed and by +3.37% when stretched, so d ln m/d ln V is 1.75. The net moment changes by −0.069 and +0.061 μB per formula unit."]}, "run_times": {"this_property": ["r²SCAN relaxation in a fixed cell, 8 runs (6 atoms, 1,344 k-points, spin-polarised): from 14 s (1 step) to 34 s (3 steps) on 16 vCPUs (Intel Xeon), summing to 3.0 min."]}}